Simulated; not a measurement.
{"formula": "La2CrO2Se2", "space_group": "P-1", "property": "orbital make-up of the electronic states", "method": {"name": "r²SCAN, with Löwdin's projections of the states", "program": "our DFT code", "known_error": "In our tests on 61 crystals, our DFT code and VASP agreed within 0.05 eV on a centre and 1 point on a share nine times in ten, but another choice of orbitals often changes a share by 10 to 60% of itself, and typically moves a centre by 0.1 eV, or by 0.3 for an early metal's d and 0.7 for a metal's p."}, "notes": ["Our DFT code projects the states on free atoms' orbitals, made orthogonal by Löwdin's method, and our own script averages over energy, so counts and shares are approximate.", "A shell's centre is the mean energy of the middle 80% of its filled states, over all its element's atoms, and its marks are the means around their 10% and 90% points. Its count includes its share of the bonds, so a formally empty shell has one too.", "What a shell has below the lowest energy that is counted, as in the 2s bands of N, O and F, is left out, so its count can be short.", "Energies are from the valence-band top, and states are counted down to −12 eV. A shell may have gaps between its marks, so its centre is a mean and needn't be a level. Weight in a distant band can pull a mark far out, and the centre too.", "The shares of the highest filled and the lowest empty state are means over any states that are degenerate with them. Those within 0.3 eV can differ, since a flatter band nearby can outweigh that state.", "The rest of the states lies in shells that aren't named, such as most elements' outer s, or in no orbital, as between the atoms. Most metals' empty p shells aren't projected on, so their neighbours' counts and shares take in part of that weight.", "The d shell of La is wide enough to take in part of the neighbours' states, so its weight in the filled states can be too high.", "The f shell of La is empty in the free atom, so its count is mixed in from other states, and its weight in the filled states depends much on the projection.", "r²SCAN puts the empty f levels of La too low, so their share of the lowest empty states can be too high.", "These states are calculated without spin–orbit coupling, which would split Se 4p.", "The remaining notes are on the crystal's structure and ground state.", "r²SCAN can choose the wrong magnetic order, or give one to a crystal that really has none.", "r²SCAN puts the magnetic metals Cr, Fe and Co too low in energy beside many of their compounds, so this crystal's energy above the hull may be too high."], "caution": "The crystal's structure or ground state is in some doubt; see the notes after the results.", "structure": {"cell": {"a": 3.992, "b": 6.1, "c": 6.68, "alpha": 68.43, "beta": 74.63, "gamma": 71.09}, "sites": [["La", "2i", 0.2061, 0.3548, 0.2552], ["Cr", "1a", 0, 0, 0], ["O", "2i", 0.1905, 0.691, 0.9206], ["Se", "2i", 0.4042, 0.7988, 0.3146]], "relaxed_in": "r²SCAN", "starting_structure": "a calculated one from the Open Quantum Materials Database"}, "values": {"filled_shells": {"La 5d": {"electrons_per_atom": 1.3, "centre_eV": -4.28, "lower_mark_eV": -5.6, "upper_mark_eV": -2.1}, "La 4f": {"electrons_per_atom": 0.2, "centre_eV": -3.48, "lower_mark_eV": -5.2, "upper_mark_eV": -1.3}, "Cr 3d": {"electrons_per_atom": 4.5, "centre_eV": -1.74, "lower_mark_eV": -4.7, "upper_mark_eV": -0.4}, "O 2p": {"electrons_per_atom": 4.8, "centre_eV": -4.75, "lower_mark_eV": -5.7, "upper_mark_eV": -3.1}, "Se 4p": {"electrons_per_atom": 4.7, "centre_eV": -3.08, "lower_mark_eV": -4.6, "upper_mark_eV": -1.9}}, "shares_within_0.3_eV_of_the_valence_band_top_percent": {"Cr 3d": 61, "Se 4p": 23, "La 5d": 7, "La 4f": 2, "O 2p": 1, "the rest": 6}, "shares_within_0.3_eV_of_the_conduction_band_bottom_percent": {"Cr 3d": 39, "La 5d": 29, "Se 4p": 9, "La 4f": 8, "O 2p": 3, "the rest": 12}, "shares_of_the_highest_filled_state_percent": {"Cr 3d": 59, "Se 4p": 27, "La 5d": 5, "La 4f": 3, "O 2p": 1, "the rest": 5}, "shares_of_the_lowest_empty_state_percent": {"La 5d": 41, "Cr 3d": 33, "Se 4p": 6, "La 4f": 5, "O 2p": 2, "the rest": 13}}, "ground_state": {"method": "r²SCAN", "program": "our DFT code", "energy_above_hull_meV_per_atom": 7, "magnetic_order": "antiferromagnetic"}, "notes_on_the_results": {"notes": ["The remaining notes are on the crystal's structure and ground state.", "The crystal's relaxation began in space group C2/m with 7 atoms in the primitive cell, and didn't keep that symmetry.", "The pattern of the opposed spins is in doubt, since the order that was lowest in rougher runs seems to lack a change of structure by which the ground state gained.", "Without a U, the gap in r²SCAN of a compound with moments on an open d shell can be several times too narrow."]}, "run_times": {"this_property": ["Our DFT code, r²SCAN single point with density of states (14 atoms, 150 k-points, 720-point k-mesh for the density of states, spin-polarised): 75 s on 16 vCPUs (AMD EPYC)."]}}